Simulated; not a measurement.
{"material": "amorphous Y₁O₀.₉₁N₀.₃₉ on Ga₂AsP", "family": "amorphous insulators on silicon, germanium and other cubic channels", "design": {"channel": "Ga2AsP", "host": "Y", "guest": null, "share": 0.2, "nitrogen": 0.3}, "what": "one periodic stack of amorphous Y₁O₀.₉₁N₀.₃₉ and Ga₂AsP(001), with two interfaces", "formula": "Ga48Y54As20N24O57P20", "method": "A stack is periodic, with two abrupt interfaces on Ga₂AsP(001), and has no native oxide, interlayer, hydrogen or fixed charge. Both of the channel's faces end in Ga. The insulator has just enough extra anions to take the electrons of the faces' cut bonds. The channel is an unstrained, ordered cell of eight atoms, and not a random alloy. The insulator was melted and quenched between the faces by the learned potential PET-MAD, with every mass set to 25 u, under restraints that keep the channel whole, its back bonds free of anions, the anions apart and the film unpolarised. Then r²SCAN relaxed it for up to about eight steps at one k-point, with the channel's inner planes held, and lined up the two sides by the potentials at their atoms. The insulator's edges are medians over 6 cells of the glass alone, which PET-MAD quenched and r²SCAN relaxed. They are from PBE0 with 1/ε∞ of exact exchange, in one snapshot of PET-MAD's zero-point and 300 K vibrations. The channel's edges are HSE06's at r²SCAN's lattice, with the valence edge raised as spin–orbit coupling raises r²SCAN's. The code is our DFT code, but for the channel's lattice and spin–orbit shift and the glass's ε∞, which are VASP's.", "check_against_measurements": {"summary": "This method failed its check, against internal photoemission from one group on 12 channels and photoemission from seven groups on silicon. Between channels, a change in the insulator's conduction edge over the channel's valence edge was 0.68 eV off (root mean square), where 0.5 was allowed and predicting no change gives 0.70. A change of insulator was 0.69 eV off for electrons, against 0.64, and 0.87 for holes, against 0.92. Without silica, both were about twice as far off as predicting no change. Against internal photoemission, the conduction edges of insulators other than silica lay 0.5 eV too low on silicon, on average, and 0.5 eV too high on germanium. Barriers for holes were 0.7 eV too high on average, and Al₂O₃'s and HfO₂'s on silicon 0.9 to 2.3 eV too high. Nine of the alloy channels weren't compared, SiGe among them. The channel's gap, which the barrier for electrons subtracts, is unchecked, as are the density, the permittivity and the bonds.", "properties": {}}, "caveats": ["The potential feels no long-range field, and it sets where the ions near the interface end up, and so the interface's dipole. Melting eight pairs again in r²SCAN moved their mean barriers by up to 0.7 eV, and the standard errors leave that out.", "A stack has a gap if r²SCAN gives it over 0.3 eV at its one k-point. The others are averaged in, and the mean is unsound if they are the majority.", "By our own rule, a cell is partly crystallised if its cations' strongest Bragg peak is over half a perfect crystal's. Glassy ones have 0.15 to 0.4 of it, and some lie between.", "The hybrid's gaps of these glasses can miss those of real films by about 2 eV either way. Silica's is 9.9 eV against a measured 8.9 (Afanas'ev and Stesmans, 2000)."], "this_stack": {"electron_barrier_ev": 0.511, "hole_barrier_ev": 1.115, "r2scan_gap_at_one_k_point_ev": 1.816}, "mean_of_all_stacks": {"electron_barrier_ev": 0.742, "hole_barrier_ev": 0.884, "percent_with_a_gap": 100.0}, "partly_crystallised": false, "strongest_bragg_peak_of_the_cations": 0.21, "mean_atom_of_the_channel_faces": {"bonds_to_insulator_anions": 1.812, "bonds_to_insulator_cations": 0.0, "bonds_along_the_face": 0.0, "share_with_under_four_bonds": 0.188}, "largest_force_left_ev_angstrom": 0.071, "quench_ps": 13.8, "structure_from_learned_potential": {"lattice_angstrom": [[11.115, 0.0, 0.0], [0.0, 11.115, 0.0], [0.0, 0.0, 33.544]], "sites_fractional": [["Ga", 0.9871, 0.9627, 0.4117], ["Ga", 0.2148, 0.2662, 0.4123], ["Ga", 0.0109, 0.5039, 0.4099], ["Ga", 0.2052, 0.697, 0.4082], ["Ga", 0.4825, 0.9904, 0.4156], ["Ga", 0.7901, 0.294, 0.4208], ["Ga", 0.5578, 0.5347, 0.4228], ["Ga", 0.7535, 0.7569, 0.4156], ["P", 0.1218, 0.382, 0.366], ["As", 0.3648, 0.1345, 0.3761], ["P", 0.1278, 0.8635, 0.3718], ["As", 0.3874, 0.6194, 0.3785], ["P", 0.6371, 0.3814, 0.3785], ["As", 0.8766, 0.1265, 0.378], ["P", 0.6225, 0.8827, 0.3752], ["As", 0.8743, 0.6293, 0.3717], ["Ga", 0.9996, 0.2436, 0.3307], ["Ga", 0.2469, 0.0015, 0.3316], ["Ga", 0.002, 0.7466, 0.3297], ["Ga", 0.2561, 0.5061, 0.3307], ["Ga", 0.5074, 0.2541, 0.334], ["Ga", 0.7456, 0.0055, 0.3332], ["Ga", 0.504, 0.752, 0.3332], ["Ga", 0.748, 0.5019, 0.3318], ["P", 0.125, 0.125, 0.2899], ["As", 0.375, 0.375, 0.2899], ["P", 0.125, 0.625, 0.2899], ["As", 0.375, 0.875, 0.2899], ["P", 0.625, 0.125, 0.2899], ["As", 0.875, 0.375, 0.2899], ["P", 0.625, 0.625, 0.2899], ["As", 0.875, 0.875, 0.2899], ["Ga", 0.0044, 0.0, 0.2485], ["Ga", 0.2456, 0.25, 0.2485], ["Ga", 0.0044, 0.5, 0.2485], ["Ga", 0.2456, 0.75, 0.2485], ["Ga", 0.5044, 0.0, 0.2485], ["Ga", 0.7456, 0.25, 0.2485], ["Ga", 0.5044, 0.5, 0.2485], ["Ga", 0.7456, 0.75, 0.2485], ["P", 0.125, 0.375, 0.2071], ["As", 0.375, 0.125, 0.2071], ["P", 0.125, 0.875, 0.2071], ["As", 0.375, 0.625, 0.2071], ["P", 0.625, 0.375, 0.2071], ["As", 0.875, 0.125, 0.2071], ["P", 0.625, 0.875, 0.2071], ["As", 0.875, 0.625, 0.2071], ["Ga", 0.0044, 0.25, 0.1657], ["Ga", 0.2456, 0.0, 0.1657], ["Ga", 0.0044, 0.75, 0.1657], ["Ga", 0.2456, 0.5, 0.1657], ["Ga", 0.5044, 0.25, 0.1657], ["Ga", 0.7456, 0.0, 0.1657], ["Ga", 0.5044, 0.75, 0.1657], ["Ga", 0.7456, 0.5, 0.1657], ["P", 0.125, 0.125, 0.1243], ["As", 0.375, 0.375, 0.1243], ["P", 0.125, 0.625, 0.1243], ["As", 0.375, 0.875, 0.1243], ["P", 0.625, 0.125, 0.1243], ["As", 0.875, 0.375, 0.1243], ["P", 0.625, 0.625, 0.1243], ["As", 0.875, 0.875, 0.1243], ["Ga", 0.9999, 0.0078, 0.0809], ["Ga", 0.249, 0.2462, 0.0842], ["Ga", 0.0102, 0.4981, 0.0814], ["Ga", 0.2418, 0.7522, 0.0823], ["Ga", 0.5056, 0.9953, 0.0826], ["Ga", 0.7516, 0.2467, 0.0815], ["Ga", 0.5095, 0.4965, 0.0847], ["Ga", 0.7487, 0.748, 0.0816], ["P", 0.1414, 0.3721, 0.0409], ["As", 0.373, 0.1195, 0.0423], ["P", 0.1155, 0.8767, 0.0393], ["As", 0.384, 0.6247, 0.0443], ["P", 0.621, 0.3654, 0.0427], ["As", 0.8828, 0.138, 0.0337], ["P", 0.6245, 0.8728, 0.0403], ["As", 0.8877, 0.6295, 0.038], ["Ga", 0.0524, 0.2472, 0.9917], ["Ga", 0.2324, 0.0106, 0.0008], ["Ga", 0.962, 0.7995, 0.9935], ["Ga", 0.3013, 0.4658, 0.004], ["Ga", 0.4991, 0.2345, 0.9977], ["Ga", 0.7375, 0.0052, 0.9976], ["Ga", 0.515, 0.7301, 0.9983], ["Ga", 0.7436, 0.4982, 0.0077], ["O", 0.038, 0.715, 0.6936], ["O", 0.9267, 0.3851, 0.4376], ["O", 0.2842, 0.5794, 0.715], ["N", 0.4894, 0.7553, 0.9427], ["Y", 0.9365, 0.2505, 0.6585], ["N", 0.598, 0.1267, 0.5444], ["Y", 0.6647, 0.6234, 0.7754], ["O", 0.875, 0.8584, 0.4374], ["N", 0.2445, 0.2709, 0.8748], ["O", 0.2515, 0.7275, 0.8754], ["N", 0.43, 0.2865, 0.7899], ["Y", 0.5146, 0.9722, 0.9314], ["O", 0.7712, 0.8955, 0.6021], ["O", 0.4351, 0.9368, 0.7782], ["O", 0.2571, 0.0399, 0.5424], ["O", 0.1886, 0.0768, 0.7732], ["O", 0.9553, 0.1018, 0.5358], ["O", 0.9831, 0.4271, 0.5305], ["Y", 0.245, 0.2476, 0.6549], ["Y", 0.6213, 0.2908, 0.7651], ["O", 0.4615, 0.2697, 0.6279], ["Y", 0.5579, 0.9406, 0.5174], ["O", 0.8546, 0.1195, 0.9152], ["O", 0.8676, 0.2401, 0.7449], ["N", 0.6602, 0.6512, 0.4456], ["N", 0.7287, 0.8419, 0.7777], ["O", 0.1283, 0.1096, 0.969], ["N", 0.4472, 0.08, 0.8809], ["O", 0.8054, 0.4145, 0.964], ["Y", 0.9246, 0.7599, 0.7497], ["Y", 0.3023, 0.7419, 0.7503], ["O", 0.9994, 0.4008, 0.7013], ["Y", 0.7532, 0.4999, 0.5918], ["N", 0.2961, 0.6041, 0.8009], ["Y", 0.0963, 0.9787, 0.8204], ["Y", 0.3912, 0.8924, 0.6431], ["O", 0.1382, 0.9853, 0.883], ["Y", 0.7033, 0.7499, 0.9338], ["O", 0.6182, 0.645, 0.839], ["O", 0.5179, 0.6874, 0.7378], ["Y", 0.2579, 0.1035, 0.91], ["Y", 0.624, 0.6091, 0.5085], ["O", 0.0742, 0.1297, 0.6881], ["O", 0.5736, 0.5576, 0.6178], ["Y", 0.9223, 0.5599, 0.6715], ["O", 0.2812, 0.0682, 0.6279], ["Y", 0.7732, 0.07, 0.5676], ["N", 0.0802, 0.2518, 0.6116], ["Y", 0.7886, 0.0602, 0.7559], ["N", 0.6802, 0.1272, 0.8113], ["Y", 0.5573, 0.986, 0.8323], ["N", 0.5863, 0.8272, 0.6657], ["Y", 0.2485, 0.0709, 0.4804], ["O", 0.8024, 0.6006, 0.7243], ["Y", 0.076, 0.3233, 0.8448], ["O", 0.0299, 0.5842, 0.6152], ["Y", 0.9353, 0.9184, 0.499], ["Y", 0.2987, 0.7423, 0.5539], ["O", 0.7593, 0.6644, 0.5557], ["O", 0.8816, 0.35, 0.8752], ["Y", 0.0846, 0.9297, 0.6832], ["N", 0.2333, 0.5555, 0.5368], ["Y", 0.9292, 0.7643, 0.5922], ["O", 0.262, 0.4423, 0.629], ["Y", 0.5693, 0.88, 0.7335], ["O", 0.7513, 0.9294, 0.5201], ["Y", 0.618, 0.607, 0.6798], ["Y", 0.2356, 0.4221, 0.9179], ["O", 0.896, 0.9371, 0.7122], ["O", 0.0282, 0.9194, 0.622], ["O", 0.9968, 0.1577, 0.8152], ["Y", 0.1075, 0.0656, 0.5845], ["Y", 0.5131, 0.4942, 0.9396], ["O", 0.0929, 0.5016, 0.8784], ["Y", 0.1171, 0.6457, 0.8294], ["O", 0.2689, 0.5725, 0.96], ["O", 0.7761, 0.137, 0.6347], ["N", 0.3996, 0.3574, 0.9708], ["N", 0.8294, 0.8828, 0.9672], ["Y", 0.5853, 0.289, 0.5077], ["O", 0.5982, 0.4043, 0.7076], ["Y", 0.9717, 0.9609, 0.9194], ["Y", 0.4135, 0.6452, 0.8509], ["Y", 0.9427, 0.4862, 0.9222], ["O", 0.8114, 0.6287, 0.8976], ["O", 0.795, 0.3911, 0.6447], ["O", 0.2704, 0.8605, 0.6965], ["Y", 0.8368, 0.1431, 0.8509], ["O", 0.7831, 0.6559, 0.6376], ["Y", 0.3644, 0.1254, 0.7564], ["Y", 0.4274, 0.4415, 0.5915], ["O", 0.7656, 0.2528, 0.4739], ["Y", 0.7961, 0.7807, 0.8402], ["O", 0.0683, 0.0103, 0.4581], ["O", 0.406, 0.483, 0.8855], ["Y", 0.7506, 0.9583, 0.663], ["N", 0.435, 0.9952, 0.4666], ["O", 0.9132, 0.9392, 0.8543], ["O", 0.6168, 0.3642, 0.8994], ["Y", 0.2113, 0.6248, 0.6571], ["O", 0.6509, 0.8831, 0.8847], ["N", 0.0376, 0.7835, 0.5357], ["Y", 0.8996, 0.4464, 0.7621], ["O", 0.1079, 0.8072, 0.7845], ["N", 0.3294, 0.7226, 0.6159], ["O", 0.6327, 0.4383, 0.5456], ["Y", 0.2947, 0.4365, 0.7605], ["Y", 0.2607, 0.7602, 0.9377], ["O", 0.6398, 0.6053, 0.9799], ["O", 0.0987, 0.3943, 0.7845], ["Y", 0.3107, 0.4215, 0.4932], ["Y", 0.4185, 0.1332, 0.5765], ["O", 0.0655, 0.3549, 0.9494], ["Y", 0.074, 0.2183, 0.7464], ["O", 0.2648, 0.2669, 0.721], ["N", 0.12, 0.5984, 0.4417], ["N", 0.1884, 0.2655, 0.466], ["Y", 0.1137, 0.4318, 0.5826], ["O", 0.0612, 0.7924, 0.9481], ["O", 0.4983, 0.4623, 0.4705], ["N", 0.6338, 0.0916, 0.7138], ["O", 0.5004, 0.7366, 0.5352], ["N", 0.9074, 0.636, 0.8053], ["Y", 0.7343, 0.2494, 0.9387], ["Y", 0.9676, 0.2721, 0.4923], ["Y", 0.6297, 0.2615, 0.6646], ["Y", 0.6146, 0.7666, 0.5971], ["N", 0.6134, 0.1166, 0.9711], ["O", 0.4859, 0.931, 0.584], ["N", 0.7215, 0.4344, 0.7937], ["Y", 0.4417, 0.2807, 0.8572], ["Y", 0.7312, 0.4772, 0.8561], ["O", 0.3192, 0.9552, 0.9557], ["Y", 0.0567, 0.6061, 0.5057], ["N", 0.3925, 0.3115, 0.54]]}, "structure_after_r2scan": {"lattice_angstrom": [[11.115, 0.0, 0.0], [0.0, 11.115, 0.0], [0.0, 0.0, 33.544]], "sites_fractional": [["Ga", 0.9771, 0.9597, 0.412], ["Ga", 0.2104, 0.2602, 0.4113], ["Ga", 0.007, 0.4976, 0.4096], ["Ga", 0.1996, 0.6938, 0.4088], ["Ga", 0.4729, 0.9826, 0.4155], ["Ga", 0.781, 0.2914, 0.4197], ["Ga", 0.5478, 0.5297, 0.4226], ["Ga", 0.7438, 0.7514, 0.4159], ["P", 0.1203, 0.3801, 0.3652], ["As", 0.3637, 0.132, 0.3758], ["P", 0.1228, 0.8625, 0.3726], ["As", 0.3827, 0.6196, 0.3782], ["P", 0.6322, 0.3811, 0.3774], ["As", 0.8728, 0.1252, 0.3773], ["P", 0.6181, 0.8803, 0.3752], ["As", 0.8708, 0.627, 0.3724], ["Ga", 0.9983, 0.242, 0.3307], ["Ga", 0.2441, 0.9988, 0.332], ["Ga", 0.9997, 0.7441, 0.3302], ["Ga", 0.2542, 0.5054, 0.3307], ["Ga", 0.5067, 0.2531, 0.3341], ["Ga", 0.7426, 0.0033, 0.3333], ["Ga", 0.5021, 0.7502, 0.3332], ["Ga", 0.746, 0.5007, 0.3318], ["P", 0.125, 0.125, 0.2899], ["As", 0.375, 0.375, 0.2899], ["P", 0.125, 0.625, 0.2899], ["As", 0.375, 0.875, 0.2899], ["P", 0.625, 0.125, 0.2899], ["As", 0.875, 0.375, 0.2899], ["P", 0.625, 0.625, 0.2899], ["As", 0.875, 0.875, 0.2899], ["Ga", 0.0044, 0.0, 0.2485], ["Ga", 0.2456, 0.25, 0.2485], ["Ga", 0.0044, 0.5, 0.2485], ["Ga", 0.2456, 0.75, 0.2485], ["Ga", 0.5044, 0.0, 0.2485], ["Ga", 0.7456, 0.25, 0.2485], ["Ga", 0.5044, 0.5, 0.2485], ["Ga", 0.7456, 0.75, 0.2485], ["P", 0.125, 0.375, 0.2071], ["As", 0.375, 0.125, 0.2071], ["P", 0.125, 0.875, 0.2071], ["As", 0.375, 0.625, 0.2071], ["P", 0.625, 0.375, 0.2071], ["As", 0.875, 0.125, 0.2071], ["P", 0.625, 0.875, 0.2071], ["As", 0.875, 0.625, 0.2071], ["Ga", 0.0044, 0.25, 0.1657], ["Ga", 0.2456, 0.0, 0.1657], ["Ga", 0.0044, 0.75, 0.1657], ["Ga", 0.2456, 0.5, 0.1657], ["Ga", 0.5044, 0.25, 0.1657], ["Ga", 0.7456, 0.0, 0.1657], ["Ga", 0.5044, 0.75, 0.1657], ["Ga", 0.7456, 0.5, 0.1657], ["P", 0.125, 0.125, 0.1243], ["As", 0.375, 0.375, 0.1243], ["P", 0.125, 0.625, 0.1243], ["As", 0.375, 0.875, 0.1243], ["P", 0.625, 0.125, 0.1243], ["As", 0.875, 0.375, 0.1243], ["P", 0.625, 0.625, 0.1243], ["As", 0.875, 0.875, 0.1243], ["Ga", 0.9994, 0.0081, 0.0808], ["Ga", 0.2475, 0.2471, 0.0839], ["Ga", 0.0091, 0.4992, 0.081], ["Ga", 0.24, 0.7522, 0.082], ["Ga", 0.5042, 0.9967, 0.0826], ["Ga", 0.7504, 0.2468, 0.0815], ["Ga", 0.5076, 0.4982, 0.0847], ["Ga", 0.7468, 0.7486, 0.0814], ["P", 0.1394, 0.3735, 0.0408], ["As", 0.3703, 0.1193, 0.042], ["P", 0.1115, 0.8751, 0.0393], ["As", 0.38, 0.6239, 0.0439], ["P", 0.6166, 0.3643, 0.0435], ["As", 0.8802, 0.137, 0.0336], ["P", 0.6213, 0.8725, 0.0405], ["As", 0.8826, 0.6282, 0.0374], ["Ga", 0.0473, 0.2485, 0.9921], ["Ga", 0.2266, 0.0112, 0.0009], ["Ga", 0.9555, 0.798, 0.9935], ["Ga", 0.2991, 0.4636, 0.0032], ["Ga", 0.4973, 0.235, 0.9976], ["Ga", 0.732, 0.0059, 0.9974], ["Ga", 0.5101, 0.7299, 0.9982], ["Ga", 0.7353, 0.4974, 0.0072], ["O", 0.0213, 0.7056, 0.6927], ["O", 0.9188, 0.3789, 0.436], ["O", 0.264, 0.5715, 0.714], ["N", 0.4816, 0.7577, 0.943], ["Y", 0.9164, 0.2407, 0.6587], ["N", 0.581, 0.116, 0.5437], ["Y", 0.6492, 0.6165, 0.7753], ["O", 0.8651, 0.8548, 0.4366], ["N", 0.2306, 0.2686, 0.8749], ["O", 0.2382, 0.7216, 0.8753], ["N", 0.4126, 0.2793, 0.7898], ["Y", 0.5064, 0.9729, 0.9319], ["O", 0.7505, 0.8843, 0.6017], ["O", 0.4203, 0.9339, 0.78], ["O", 0.2387, 0.0299, 0.5417], ["O", 0.171, 0.0706, 0.7739], ["O", 0.9371, 0.0901, 0.5355], ["O", 0.9805, 0.4125, 0.5264], ["Y", 0.2228, 0.2376, 0.6548], ["Y", 0.6039, 0.2826, 0.7651], ["O", 0.4423, 0.2581, 0.6268], ["Y", 0.5406, 0.9292, 0.5178], ["O", 0.8442, 0.1132, 0.9146], ["O", 0.8495, 0.2305, 0.7434], ["N", 0.649, 0.6464, 0.4459], ["N", 0.7122, 0.8339, 0.7765], ["O", 0.1243, 0.1122, 0.9698], ["N", 0.4367, 0.0799, 0.8815], ["O", 0.7941, 0.4126, 0.9637], ["Y", 0.9067, 0.7514, 0.7492], ["Y", 0.2781, 0.7328, 0.7492], ["O", 0.9824, 0.3932, 0.7004], ["Y", 0.7259, 0.4914, 0.5936], ["N", 0.2749, 0.5949, 0.8003], ["Y", 0.0817, 0.9715, 0.8207], ["Y", 0.3694, 0.8866, 0.6439], ["O", 0.1258, 0.9861, 0.883], ["Y", 0.695, 0.7501, 0.9338], ["O", 0.6023, 0.6394, 0.8389], ["O", 0.5, 0.6783, 0.7386], ["Y", 0.2476, 0.1023, 0.9104], ["Y", 0.6069, 0.6007, 0.509], ["O", 0.0562, 0.121, 0.6878], ["O", 0.5472, 0.5489, 0.6185], ["Y", 0.9, 0.5498, 0.6709], ["O", 0.2596, 0.0591, 0.6272], ["Y", 0.756, 0.0589, 0.5676], ["N", 0.0586, 0.2418, 0.6111], ["Y", 0.7698, 0.0505, 0.7548], ["N", 0.666, 0.118, 0.8103], ["Y", 0.5408, 0.9825, 0.8325], ["N", 0.5651, 0.8153, 0.6658], ["Y", 0.2354, 0.0637, 0.48], ["O", 0.7857, 0.5918, 0.7243], ["Y", 0.0603, 0.3156, 0.8451], ["O", 0.0042, 0.5708, 0.6139], ["Y", 0.9193, 0.9106, 0.499], ["Y", 0.2784, 0.7367, 0.5544], ["O", 0.7398, 0.6526, 0.5564], ["O", 0.8668, 0.3441, 0.8766], ["Y", 0.0676, 0.9214, 0.6823], ["N", 0.2216, 0.5465, 0.5373], ["Y", 0.9093, 0.7525, 0.5911], ["O", 0.2423, 0.4307, 0.6275], ["Y", 0.5468, 0.8721, 0.7334], ["O", 0.7343, 0.9177, 0.5195], ["Y", 0.5942, 0.5982, 0.6806], ["Y", 0.2226, 0.4232, 0.9166], ["O", 0.8805, 0.9279, 0.7119], ["O", 0.0017, 0.9129, 0.622], ["O", 0.9802, 0.1498, 0.815], ["Y", 0.0885, 0.0552, 0.5846], ["Y", 0.5016, 0.4958, 0.9383], ["O", 0.0778, 0.496, 0.8776], ["Y", 0.0993, 0.6402, 0.8293], ["O", 0.2716, 0.5701, 0.9587], ["O", 0.7579, 0.1258, 0.6344], ["N", 0.3963, 0.3551, 0.9704], ["N", 0.8223, 0.8814, 0.9675], ["Y", 0.5702, 0.2792, 0.5073], ["O", 0.5781, 0.3915, 0.7072], ["Y", 0.9608, 0.9562, 0.9187], ["Y", 0.3966, 0.6392, 0.8484], ["Y", 0.93, 0.4848, 0.922], ["O", 0.7992, 0.6268, 0.8978], ["O", 0.7747, 0.3812, 0.6452], ["O", 0.2596, 0.8712, 0.7002], ["Y", 0.8213, 0.1322, 0.8505], ["O", 0.7586, 0.646, 0.6382], ["Y", 0.3456, 0.116, 0.7563], ["Y", 0.4086, 0.4271, 0.5899], ["O", 0.7522, 0.2483, 0.4722], ["Y", 0.7781, 0.7762, 0.8393], ["O", 0.0512, 0.0114, 0.4589], ["O", 0.3934, 0.4798, 0.8841], ["Y", 0.734, 0.9465, 0.6628], ["N", 0.4184, 0.9786, 0.4658], ["O", 0.9014, 0.93, 0.8541], ["O", 0.6052, 0.3643, 0.8988], ["Y", 0.186, 0.6079, 0.6561], ["O", 0.6409, 0.8824, 0.8842], ["N", 0.0204, 0.7717, 0.5348], ["Y", 0.881, 0.4377, 0.7616], ["O", 0.0899, 0.7994, 0.7839], ["N", 0.2893, 0.726, 0.6174], ["O", 0.6108, 0.4287, 0.5461], ["Y", 0.2762, 0.4269, 0.7599], ["Y", 0.2537, 0.7591, 0.9376], ["O", 0.6312, 0.6043, 0.9797], ["O", 0.0803, 0.3832, 0.7842], ["Y", 0.2964, 0.4129, 0.4925], ["Y", 0.4001, 0.1226, 0.576], ["O", 0.0555, 0.3569, 0.9501], ["Y", 0.0557, 0.2093, 0.7464], ["O", 0.2459, 0.258, 0.7208], ["N", 0.1172, 0.5899, 0.4414], ["N", 0.1765, 0.2578, 0.4643], ["Y", 0.0935, 0.4202, 0.5817], ["O", 0.0535, 0.7879, 0.9481], ["O", 0.4848, 0.4539, 0.4691], ["N", 0.6151, 0.078, 0.7122], ["O", 0.4831, 0.7269, 0.5359], ["N", 0.8878, 0.6268, 0.8055], ["Y", 0.7267, 0.2499, 0.9365], ["Y", 0.9581, 0.2574, 0.4894], ["Y", 0.6094, 0.2479, 0.6646], ["Y", 0.5951, 0.758, 0.598], ["N", 0.6086, 0.117, 0.9709], ["O", 0.4666, 0.9206, 0.5845], ["N", 0.7034, 0.4258, 0.7936], ["Y", 0.4278, 0.2796, 0.8569], ["Y", 0.7208, 0.4748, 0.8553], ["O", 0.3112, 0.9548, 0.9557], ["Y", 0.0475, 0.5951, 0.5049], ["N", 0.3767, 0.2983, 0.5381]]}, "definitions": "The barrier for holes is the channel's valence edge less the insulator's, and that for electrons is the insulator's conduction edge less the channel's. By our own rule, the glass's valence edge passes over one filled level for every 20 anions, which in oxides usually puts it 0.2 to 0.7 eV under the highest, and with nitrogen can put it further. Its conduction edge passes over up to as many empty levels that are spread over fewer than ten atoms.", "run_times": ["r²SCAN and HSE06 on the channel's crystal in our DFT code (8 atoms): 49 s on 16 vCPUs (AMD EPYC).", "melt, quench and vibrations of the glass with PET-MAD, 6 runs (99 atoms): 997 to 1,136 s each on 4 vCPUs (Intel Xeon).", "r²SCAN relaxation of the glass in our DFT code, 6 runs (99 atoms): 90 to 743 s each on 16 vCPUs (AMD EPYC).", "levels of the glass in our DFT code, once with HSE06 and twice with dielectric-dependent PBE0, 6 runs (99 atoms): 201 to 365 s each on 16 vCPUs (AMD EPYC).", "melt and quench of the insulator on the channel with PET-MAD, 10 runs (223 atoms): 643 to 2,545 s each on 16 vCPUs (AMD EPYC, Intel Xeon).", "r²SCAN relaxation of the stack in our DFT code, 10 runs (223 atoms): 251 to 680 s each on 16 vCPUs (AMD EPYC, Intel Xeon)."]}